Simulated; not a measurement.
{"material": "amorphous SiO₂/largely crystalline HfO₂ with an oxide layer of 50% Ac and 50% Hg", "family": "dipole layers between amorphous silica and largely crystalline hafnia", "design": {"dopant": "Hg", "codopant": "Ac", "share": 50}, "added_cations_1e14_per_cm2": {"Ac": 3.63, "Hg": 3.63}, "method": "Learned potentials made this structure. NEP89 quenched the two films, and PET-MAD relaxed them, and then, with every mass set to 25 u, melted the middle of the stack at 5000 K, held it at 3200 K for 4.5 ps, cooled it to 1400 K in 9 ps and then to 100 K, and relaxed it. r²SCAN at 500 eV (PAW, Γ point, dipole correction) then relaxed it for up to 12 steps, towards 0.12 eV/Å. Atoms tagged 0 stayed where the potentials put them, and those tagged 2 moved as one body. The undoped stacks' and crystalline oxides' values were calculated beforehand in the DFT code, with the same PAW files. A threshold shift is the vacuum step of a blank, which is the same stack with a layer of HfO₂, less this stack's.", "check_against_measurements": "This method missed its check: for six elements, differences between mean shifts were 0.32 V off, where 0.25 was allowed and predicting no change gives 0.44. That supports a large change's direction, and not its size. The other quantities are unchecked. No measured shift was compared for Ac. No measured shift was compared for Hg.", "limits": "There is no silicon channel, gate metal or fixed charge, and the layer was put at the interface by hand. The potentials have no explicit long-range electrostatics. PET-MAD's energies favour large dipoles more than r²SCAN's do, so it probably exaggerates differences between layers. The slab's free faces can set its gap. The melt's height is fixed by an assumed volume for each oxide, which the added thickness mostly repeats.", "note": "This is one small glass. Its step scatters from glass to glass by 0.6 to 1.2 V, depending on the layer, so only the mean of many is a prediction. A state's shares are as the DFT code divides it among the atoms, and another division would give other shares.", "zero_of_the_shifts": "The blank only adds HfO₂ to HfO₂, which should shift nothing, yet its vacuum step lies 0.26 ± 0.05 V from that of the stack with no layer, for an unknown cause. So the zero of these shifts is unsure by about that much, and those from the blank were mostly more negative than the measured ones.", "r2SCAN": {"vacuum_step_hafnia_less_silica_eV": -1.466, "slab_gap_eV": 2.885, "highest_filled_state_shares": {"O": 0.84, "Si": 0.04, "Hf": 0.0, "Ac": 0.0, "Hg": 0.12}, "lowest_empty_state_shares": {"O": 0.53, "Si": 0.04, "Hf": 0.02, "Ac": 0.02, "Hg": 0.39}, "threshold_shift_V": -0.083, "largest_force_left_eV_per_angstrom": 0.119, "dopants": {"Ac": {"effective_coordination_number": 6.05, "oxygen_bond_angstrom": 2.543, "share_of_its_oxygens_on_Si": 0.46, "share_of_its_oxygens_on_Hf": 0.62}, "Hg": {"effective_coordination_number": 3.01, "oxygen_bond_angstrom": 2.151, "share_of_its_oxygens_on_Si": 0.69, "share_of_its_oxygens_on_Hf": 0.23}}, "Si_O_Si_bridges": 41, "oxygens_on_one_Si": 14, "O_O_bonds": 0}, "structure_from_the_learned_potentials": {"cell_angstrom": [10.5, 10.5, 30.0], "elements": "O O Si O O O O O O O Si O O O Si Si O O Si Si O O Si Si O O Si O Si Si O Si Si Si Si Si O Si Si O Si O Si O O O O O Si O O O O O O Si O O O O O O O Si O O Si O O O O O Hf O O Hf O O O O O Hf Hf Hf O Hf O O O O Hf O O O Hf O O Hf Hf O O O O O O O Hf O O O Hf Hf Hf O O O O O O O O Hf O O O Hf Hf Hf O Hf O Hf O O Hf O O O O Hf Hf Hf O O Ac O O Hg Ac O O Hg O Ac O Ac Hg O O O O Hg", "tags": "010111010010110100001001011111000111000000000101000011110111110111111000211212212211112222212211112211211212211121122121221121121222211211221221111111111111111111", "positions_angstrom": [[8.918, 8.432, 8.598], [3.66, 1.315, 11.998], [9.775, 1.052, 7.365], [8.242, 10.046, 10.409], [9.85, 7.773, 11.112], [5.869, 0.046, 11.16], [4.837, 8.443, 8.196], [0.65, 6.493, 13.2], [6.283, 1.078, 8.812], [0.777, 1.049, 6.777], [6.521, 5.371, 16.816], [5.702, 6.305, 5.768], [0.506, 9.687, 10.024], [4.517, 6.534, 10.114], [7.134, 6.383, 6.64], [2.791, 8.89, 13.346], [3.78, 4.45, 5.513], [2.109, 9.531, 5.652], [1.842, 8.138, 6.494], [5.511, 2.351, 8.166], [5.757, 5.514, 18.251], [2.535, 3.349, 7.467], [4.111, 5.93, 6.164], [8.24, 3.604, 10.709], [6.579, 3.515, 7.944], [1.437, 8.822, 12.422], [0.657, 0.845, 10.051], [3.645, 5.116, 12.08], [0.819, 7.465, 11.82], [9.478, 9.031, 10.014], [4.159, 5.885, 7.788], [8.142, 3.76, 7.666], [2.794, 3.078, 9.036], [10.109, 2.141, 12.67], [3.178, 5.74, 10.642], [1.524, 6.772, 14.692], [8.94, 2.442, 7.065], [2.239, 0.499, 6.35], [9.228, 8.556, 7.008], [8.087, 7.658, 6.238], [5.133, 6.892, 8.631], [8.111, 5.044, 6.641], [3.501, 2.99, 6.202], [4.367, 2.756, 9.235], [4.866, 2.257, 6.692], [0.408, 1.225, 11.586], [2.849, 6.98, 5.845], [7.313, 4.703, 11.432], [3.508, 9.333, 8.526], [3.264, 0.193, 7.632], [6.653, 6.576, 8.182], [2.259, 8.384, 8.063], [6.198, 6.82, 13.693], [1.894, 6.738, 10.851], [0.644, 2.948, 13.693], [4.264, 10.473, 11.413], [0.204, 7.961, 6.55], [2.534, 4.48, 9.826], [7.529, 2.126, 10.747], [8.531, 8.045, 14.261], [4.094, 9.234, 12.501], [2.377, 9.984, 14.459], [8.663, 4.085, 9.177], [7.026, 0.669, 10.243], [3.548, 9.854, 10.048], [9.523, 3.362, 11.711], [7.004, 7.741, 14.705], [1.838, 1.852, 9.545], [9.324, 1.195, 13.679], [9.102, 10.183, 6.755], [2.8, 1.732, 5.42], [9.939, 0.973, 8.984], [10.275, 8.103, 24.154], [5.042, 0.17, 20.9], [3.793, 2.597, 17.846], [6.774, 2.855, 24.156], [1.512, 5.414, 20.889], [1.527, 4.148, 24.528], [3.274, 1.38, 22.766], [6.807, 7.724, 19.154], [10.273, 9.355, 22.57], [3.274, 2.854, 24.154], [4.992, 1.43, 19.03], [10.28, 9.646, 20.383], [1.491, 0.088, 16.804], [6.659, 8.748, 17.331], [8.525, 1.71, 24.58], [3.274, 6.631, 22.768], [6.776, 6.63, 22.768], [8.523, 9.398, 24.528], [8.525, 5.518, 23.055], [2.723, 7.88, 19.412], [10.275, 6.632, 22.764], [1.523, 1.708, 24.578], [1.687, 1.554, 18.163], [4.79, 2.817, 20.413], [10.48, 0.566, 18.984], [10.283, 3.961, 20.392], [3.275, 8.104, 24.155], [5.024, 1.708, 24.58], [1.549, 10.325, 21.004], [3.762, 3.234, 14.745], [10.274, 1.381, 22.768], [1.897, 5.382, 15.454], [4.867, 8.146, 20.75], [5.025, 6.958, 24.58], [4.607, 6.845, 19.205], [6.774, 9.354, 22.572], [10.274, 4.105, 22.574], [6.122, 10.183, 18.69], [6.568, 9.228, 20.463], [8.55, 1.155, 18.311], [6.776, 8.103, 24.155], [6.756, 2.14, 18.456], [1.524, 3.061, 16.847], [5.02, 4.149, 24.529], [8.521, 4.15, 24.53], [7.793, 4.5, 17.223], [6.775, 1.381, 22.768], [3.044, 5.337, 18.64], [8.527, 6.958, 24.58], [5.024, 0.268, 23.055], [8.384, 10.259, 20.721], [9.382, 1.815, 16.732], [3.274, 4.104, 22.57], [3.25, 4.058, 20.388], [3.266, 4.064, 16.477], [1.523, 0.268, 23.053], [4.769, 5.461, 20.798], [5.024, 5.518, 23.056], [5.024, 9.398, 24.528], [8.523, 0.269, 23.055], [6.774, 4.103, 22.572], [0.014, 4.992, 18.637], [3.317, 9.491, 20.493], [1.522, 9.399, 24.526], [0.709, 7.757, 15.637], [9.006, 2.648, 19.756], [3.274, 9.353, 22.571], [10.274, 2.854, 24.156], [1.221, 6.446, 19.204], [1.524, 5.518, 23.056], [1.523, 6.958, 24.58], [5.278, 4.842, 15.911], [5.811, 4.529, 13.407], [8.409, 9.791, 17.359], [6.372, 9.087, 15.361], [8.697, 6.054, 12.95], [9.98, 9.975, 15.301], [8.788, 5.231, 20.945], [8.072, 4.498, 14.358], [3.125, 1.364, 14.306], [3.219, 0.319, 18.949], [9.782, 4.036, 15.974], [1.625, 2.869, 19.925], [6.964, 4.169, 19.91], [2.986, 9.145, 16.822], [2.912, 7.45, 14.116], [10.452, 7.913, 19.567], [7.059, 6.867, 16.252], [4.632, 8.069, 17.486], [2.108, 3.98, 12.791]]}, "structure_after_r2SCAN": {"cell_angstrom": [10.5, 10.5, 30.0], "elements": "O O Si O O O O O O O Si O O O Si Si O O Si Si O O Si Si O O Si O Si Si O Si Si Si Si Si O Si Si O Si O Si O O O O O Si O O O O O O Si O O O O O O O Si O O Si O O O O O Hf O O Hf O O O O O Hf Hf Hf O Hf O O O O Hf O O O Hf O O Hf Hf O O O O O O O Hf O O O Hf Hf Hf O O O O O O O O Hf O O O Hf Hf Hf O Hf O Hf O O Hf O O O O Hf Hf Hf O O Ac O O Hg Ac O O Hg O Ac O Ac Hg O O O O Hg", "tags": "010111010010110100001001011111000111000000000101000011110111110111111000211212212211112222212211112211211212211121122121221121121222211211221221111111111111111111", "positions_angstrom": [[8.918, 8.432, 8.598], [3.615, 1.335, 11.939], [9.775, 1.052, 7.365], [8.218, 10.07, 10.395], [9.79, 7.833, 11.105], [5.858, 0.079, 11.172], [4.837, 8.443, 8.196], [0.558, 6.636, 13.155], [6.283, 1.078, 8.812], [0.777, 1.049, 6.777], [6.255, 5.601, 16.692], [5.702, 6.305, 5.768], [0.492, 9.716, 10.034], [4.468, 6.551, 10.099], [7.134, 6.383, 6.64], [2.755, 8.985, 13.303], [3.78, 4.45, 5.513], [2.109, 9.531, 5.652], [1.842, 8.138, 6.494], [5.511, 2.351, 8.166], [5.448, 5.786, 18.096], [2.535, 3.349, 7.467], [4.111, 5.93, 6.164], [8.168, 3.655, 10.685], [6.579, 3.515, 7.944], [1.451, 8.891, 12.321], [0.646, 0.877, 10.064], [3.484, 5.21, 12.077], [0.79, 7.54, 11.766], [9.457, 9.078, 10.0], [4.159, 5.885, 7.788], [8.142, 3.76, 7.666], [2.794, 3.078, 9.036], [9.988, 2.238, 12.616], [3.099, 5.783, 10.603], [1.363, 6.964, 14.643], [8.94, 2.442, 7.065], [2.239, 0.499, 6.35], [9.228, 8.556, 7.008], [8.087, 7.658, 6.238], [5.133, 6.892, 8.631], [8.111, 5.044, 6.641], [3.501, 2.99, 6.202], [4.367, 2.756, 9.235], [4.866, 2.257, 6.692], [0.343, 1.313, 11.569], [2.849, 6.98, 5.845], [7.176, 4.747, 11.302], [3.508, 9.333, 8.526], [3.264, 0.193, 7.632], [6.653, 6.576, 8.182], [2.259, 8.384, 8.063], [6.016, 6.946, 13.54], [1.799, 6.773, 10.757], [0.495, 3.015, 13.673], [4.252, 10.493, 11.401], [0.204, 7.961, 6.55], [2.518, 4.491, 9.794], [7.519, 2.149, 10.732], [8.321, 8.183, 14.151], [4.093, 9.265, 12.494], [2.319, 10.118, 14.358], [8.663, 4.085, 9.177], [7.008, 0.694, 10.251], [3.552, 9.845, 10.041], [9.463, 3.478, 11.665], [6.777, 7.898, 14.554], [1.842, 1.852, 9.539], [9.08, 1.306, 13.521], [9.102, 10.183, 6.755], [2.8, 1.732, 5.42], [9.939, 0.973, 8.984], [9.93, 8.432, 23.976], [4.706, 0.478, 20.74], [3.523, 2.769, 17.615], [6.429, 3.184, 23.978], [1.173, 5.765, 20.699], [1.182, 4.477, 24.35], [2.929, 1.708, 22.589], [6.48, 8.002, 18.991], [9.928, 9.683, 22.392], [2.93, 3.182, 23.976], [4.65, 1.685, 18.862], [9.945, 9.921, 20.212], [1.201, 0.354, 16.625], [6.316, 8.998, 17.151], [8.18, 2.038, 24.403], [2.929, 6.959, 22.591], [6.431, 6.958, 22.59], [8.178, 9.727, 24.35], [8.18, 5.846, 22.878], [2.431, 8.164, 19.242], [9.93, 6.961, 22.587], [1.178, 2.036, 24.401], [1.361, 1.81, 17.986], [4.415, 3.115, 20.207], [10.182, 0.828, 18.836], [9.975, 4.314, 20.202], [2.93, 8.433, 23.978], [4.679, 2.036, 24.402], [1.207, 10.602, 20.846], [3.554, 3.396, 14.625], [9.929, 1.71, 22.59], [1.678, 5.558, 15.378], [4.549, 8.452, 20.596], [4.68, 7.286, 24.402], [4.312, 7.13, 19.051], [6.429, 9.682, 22.394], [9.929, 4.434, 22.396], [5.627, 10.377, 18.489], [6.226, 9.527, 20.263], [8.29, 1.472, 18.158], [6.431, 8.431, 23.977], [6.452, 2.327, 18.361], [1.272, 3.333, 16.726], [4.675, 4.477, 24.351], [8.176, 4.478, 24.352], [7.508, 4.717, 17.112], [6.43, 1.709, 22.591], [2.755, 5.604, 18.476], [8.182, 7.286, 24.403], [4.679, 0.596, 22.878], [8.046, 10.564, 20.532], [9.168, 2.066, 16.586], [2.929, 4.433, 22.392], [2.908, 4.37, 20.229], [3.048, 4.281, 16.332], [1.178, 0.597, 22.875], [4.443, 5.767, 20.654], [4.679, 5.847, 22.878], [4.679, 9.727, 24.351], [8.178, 0.598, 22.877], [6.429, 4.432, 22.394], [-0.279, 5.302, 18.437], [2.979, 9.776, 20.322], [1.178, 9.727, 24.348], [0.542, 7.941, 15.598], [8.733, 2.967, 19.588], [2.93, 9.681, 22.393], [9.93, 3.182, 23.978], [0.928, 6.756, 18.961], [1.179, 5.847, 22.878], [1.178, 7.286, 24.403], [5.048, 5.043, 15.765], [5.669, 4.59, 13.322], [8.029, 10.098, 17.277], [6.153, 9.281, 15.159], [8.46, 6.288, 12.72], [9.649, 10.161, 15.22], [8.458, 5.554, 20.776], [7.955, 4.748, 14.166], [3.006, 1.502, 14.236], [2.857, 0.595, 18.817], [9.596, 4.335, 15.856], [1.303, 3.183, 19.76], [6.626, 4.422, 19.757], [2.698, 9.409, 16.674], [2.796, 7.585, 14.134], [10.158, 8.208, 19.374], [6.779, 7.096, 16.132], [4.312, 8.272, 17.284], [1.921, 4.122, 12.799]]}, "run_times": ["melt and quench of 2 cells with the learned potential PET-MAD, 64 runs (162 atoms): 2,187 to 12,971 s each on 4 vCPUs (AMD EPYC, Intel Xeon).", "r²SCAN relaxation, 117 runs (162 atoms): 395 to 4,771 s each on 16 vCPUs (AMD EPYC, Intel Xeon).", "HSE06 single point (162 atoms): 1,364 s on 16 vCPUs (AMD EPYC)."]}